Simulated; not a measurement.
{"formula": "GaSb", "space_group": "F-43m", "property": "an insulator's quasiparticle gap, as photoemission measures it", "method": {"name": "G₀W₀, starting from the crystal as relaxed in r²SCAN+rVV10", "program": "dft", "settings": {"start": "HSE06"}, "as_run": ["G₀W₀ from HSE06, by the DFT code, on the structure that r²SCAN+rVV10 relaxed in the DFT code, with the screening's full dependence on frequency and without spin–orbit coupling or phonons."], "by_quantity": ["band gap, least direct gap: G₀W₀ from HSE06"], "in_general": "One step of many-body perturbation theory corrects a starting functional's band edges for screened exchange and correlation. Excitons, phonons and spin–orbit coupling, which usually lower absorption edges, are left out. Started from r²SCAN it averaged 0.1 eV above 24 simple solids' measured gaps, and started from HSE06 0.3, scattering by 0.2. From r²SCAN, shallow filled d levels left gaps too narrow, by 1.4 eV in CuCl and 0.5 in ZnO, probably partly because our basis is incomplete. The DFT code calculates the quasiparticle levels. Our own scripts extrapolate them in plane waves and k-points, interpolate the corrections onto the crystal's denser bands, and for heavy atoms may estimate spin–orbit coupling from its effect in r²SCAN."}, "notes": ["G₀W₀ from HSE06, by the DFT code, on the structure that r²SCAN+rVV10 relaxed in the DFT code, with the screening's full dependence on frequency and without spin–orbit coupling or phonons."], "structure": {"cell": {"a": 6.104}, "sites": [["Ga", "4a", 0, 0, 0], ["Sb", "4c", 0.25, 0.25, 0.25]], "relaxed_in": "r²SCAN+rVV10", "starting_structure": "a calculated one from the Materials Project"}, "values": {"band_gap_by_G₀W₀_from_HSE06_in_eV": 1.08, "least_direct_gap_by_G₀W₀_from_HSE06_in_eV": 1.08, "excess_of_the_least_direct_gap_over_the_band_gap_by_G₀W₀_from_HSE06_in_eV": 0}, "notes_on_the_results": {"notes": ["Band gap by G₀W₀: 1.08 eV, direct, at Γ.", "In HSE06, G₀W₀'s two edge states lie 0.87 eV apart. With bare exact exchange in place of HSE06's exchange and correlation they would lie 5.3 eV apart, so screening takes back 4.2 eV. The quasiparticles' weights Z are 0.78 at the top and 0.79 at the bottom.", "Convergence: 343 k-points, with the screening and the empty bands cut off at 100 eV, give an unconverged 1.17 eV. Extrapolating the mesh, from 128 and 343 points, changes that by +0.04 eV. Extrapolating the basis, by runs with harder PAW files and cutoffs of up to 600 eV on a coarser mesh, from r²SCAN, changes it by −0.13 eV. The numerical error is about ±0.07 eV, mostly from the basis.", "Spin–orbit coupling narrows r²SCAN's gap by 0.22 eV."], "on_the_method": {"caveats": ["The numerical error is about ±0.07 eV, mostly from the basis."], "uncertainty_of_the_calculation": {"band gap": "0.07 eV"}}}, "run_times": {"this_calculation": ["G₀W₀@HSE06 quasiparticle energies with their ground state, 2 runs (2 atoms, 143 bands, 100 eV screening cutoff): 2.6 min (128 k-points) and 5.6 min (7×7×7 k-mesh) on 4 vCPUs (Intel Xeon).", "G₀W₀@r²SCAN quasiparticle energies with their ground state, 4 runs (2 atoms, 2×2×2 k-mesh): from 4 s (143 bands, 100 eV screening cutoff) to 8.7 min (1,919 bands, 600 eV screening cutoff) on 4 vCPUs (Intel Xeon), summing to 13 min.", "r²SCAN+rVV10 single point with band energies (2 atoms, 7×7×7 k-mesh, bands at 25 k-points): 3 s on 4 vCPUs (Intel Xeon).", "r²SCAN single point, 2 runs (2 atoms): 2 s (6×6×6 k-mesh) and 2 s (9×9×9 k-mesh) on 4 vCPUs (Intel Xeon).", "r²SCAN single point with band energies, 2 runs (2 atoms, 7×7×7 k-mesh): 2 s (bands at 9 k-points) and 3 s (bands at 83 k-points) on 4 vCPUs (Intel Xeon).", "r²SCAN+SOC single point with band energies (2 atoms, 7×7×7 k-mesh, with a search for the band edges over many further k-points): 11 s on 4 vCPUs (Intel Xeon).", "Together these used 88 vCPU-minutes."]}}